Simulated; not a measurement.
{"formula": "TiTaSe4", "space_group": "C2/m", "property": "electric field gradients and quadrupole couplings", "method": {"name": "r²SCAN+rVV10", "program": "dft", "known_error": "In our tests on 74 crystals, 83 quadrupole couplings of various elements lay typically 10% from the measured ones, and within 25% four times in five, though small ones can be far off."}, "notes": ["The gradients are for atoms at rest. Vzz is the tensor's principal value of largest size. A coupling is the size of eQVzz/h, for the isotope's tabulated quadrupole moment Q (Stone, IAEA, INDC(NDS)-0833, 2021). A site's number counts its element's sites in the structure's order.", "Spin–orbit coupling is left out, which can move the gradients at and beside Ta. In our tests it moved some heavy elements' by next to nothing, and Bi's in Bi₂Se₃ by over half."], "caution": "Some of these results are doubtful; see the notes after them.", "values": {"sites": {"Ti": {"Vzz_1e21_V_per_m2": -3.14, "asymmetry": 0.2, "Vzz_axis": "at 53° to its shortest bond (to Se)", "isotope": "49Ti", "quadrupole_coupling_size_MHz": 18.8, "highest_NQR_line_MHz": 4.0}, "Ta": {"Vzz_1e21_V_per_m2": -15.4, "asymmetry": 0.26, "isotope": "181Ta", "quadrupole_coupling_size_MHz": 1178, "highest_NQR_line_MHz": 251}, "Se1": {"Vzz_1e21_V_per_m2": -2.81, "asymmetry": 0.11}, "Se2": {"Vzz_1e21_V_per_m2": -2.73, "asymmetry": 0.12}}}, "structure": {"cell": {"a": 13.824, "b": 3.515, "c": 6.101, "beta": 116.33}, "sites": [["Ti", "2a", 0, 0, 0], ["Ta", "2d", 0, 0.5, 0.5], ["Se", "4i", 0.1284, 0, 0.4592], ["Se", "4i", 0.3738, 0, 0.0381]], "relaxed_in": "r²SCAN+rVV10", "starting_structure": "a calculated one from the Open Quantum Materials Database"}, "ground_state": {"method": "r²SCAN+rVV10", "program": "dft", "energy_above_hull_meV_per_atom": 3, "magnetic_order": "none"}, "notes_on_the_results": {"notes": ["At Ta, Se1 and Se2, a coarser mesh of k-points may change the gradient by up to a quarter, or by 0.04 × 10²¹ V/m² where it is small."]}, "run_times": {"this_property": ["r²SCAN+rVV10 single point with electric field gradients, 2 runs (6 atoms): 14 s (1,536 k-points) and 18 s (3,000 k-points) on 16 vCPUs (AMD EPYC)."]}}